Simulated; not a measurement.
{"formula": "BaTm2CoO5", "space_group": "Pnma", "property": "surface energy and band edges", "of": {"face": "(0 1 1)", "termination": "Co, with O at 0.35 Å beneath it as cut"}, "method": {"name": "r²SCAN+U (U = 2.3 eV on Co) on a slab", "program": "our DFT code"}, "notes": ["In the slab, the orbitals that have a U started from the crystal's own filling. The free atoms were slightly shaken. The outer ions' other fillings weren't searched, and one may lie lower.", "The slab is bare and stoichiometric. A learned potential (PET-OMat) chose its cut and starting positions, from which r²SCAN+U relaxed it.", "The remaining notes are on the crystal's structure and ground state.", "Tm is calculated as trivalent, with its 4f electrons held in the core, so their moment and levels are left out. Its PAW file is pslibrary's, regenerated with an added f projector that was set by agreement with VASP.", "Tm's empty 4f level may really lie below the conduction band, and narrow the gap.", "In our tests on oxides, the gap in r²SCAN with a U missed measured ones by 0.5 eV on average, and was about as often too wide as too narrow.", "r²SCAN+U can choose the wrong magnetic order, or give one to a crystal that really has none."], "caution": "Some of these results are doubtful; see the notes after them.", "structure": {"cell": {"a": 12.129, "b": 5.65, "c": 6.971}, "sites": [["Ba", "4c", 0.0997, 0.25, 0.0794], ["Tm", "4c", 0.2084, 0.25, 0.6215], ["Tm", "4c", 0.4257, 0.25, 0.9021], ["Co", "4c", 0.3467, 0.25, 0.307], ["O", "4c", 0.3968, 0.25, 0.5797], ["O", "8d", 0.0655, 0.5013, 0.6651], ["O", "8d", 0.2246, 0.5003, 0.3639]], "relaxed_in": "r²SCAN+U (U = 2.3 eV on Co)", "starting_structure": "a calculated one from the Materials Project", "slab": {"atoms": 144, "thickness_A": 17.6, "surface_cell": {"a": 8.97, "b": 12.13, "gamma": 90.0}}}, "values": {"surface_energy_J_per_m2": null, "ionisation_energy_eV": null, "electron_affinity_eV": null}, "ground_state": {"method": "r²SCAN+U", "program": "our DFT code", "energy_above_hull_meV_per_atom": 0, "magnetic_order_without_4f_moments": "antiferromagnetic"}, "notes_on_the_results": {"notes": ["The slab, or the cell that it's set against, may not have kept the crystal's state of spins and orbitals. So its figures are unreliable, and none is given as a value.", "The cut breaks 11.0 Ba–O (2.83 to 3.03 Å), 7.4 Co–O (2.02 to 2.09 Å) and 7.4 Tm–O (2.29 to 2.31 Å) bonds per nm², for the two new faces together.", "The remaining notes are on the crystal's structure and ground state.", "Learned potentials relaxed some other structures of this formula and put them higher, and DFT didn't calculate them, so one may still be lower."], "on_the_method": {"known_error": "None applies, since it gives no value."}}, "run_times": {"this_property": ["The learned potential PET-OMat, first guess at the structure, which DFT may not use (72 atoms): 11 s on 4 vCPUs (Intel Xeon).", "The learned potential PET-OMat, screening and relaxations of candidate slabs, 5 runs: from 12 s (at most 96 atoms) to 8.8 min (at most 200 atoms, 6 faces) on 16 vCPUs (AMD EPYC), summing to 17 min.", "Our DFT code, r²SCAN+U relaxation in a fixed cell, 8 runs (spin-polarised): from 8.7 min (72 atoms, 16 k-points, 10 steps) to 54 min (144 atoms, 4 k-points, cell with vacuum, 10 steps) on 16 vCPUs (Intel Xeon), summing to 3.1 h.", "Our DFT code, r²SCAN+U relaxation in a fixed cell (216 atoms, 4 k-points, spin-polarised, cell with vacuum, 6 steps): 18 min on 32 vCPUs (Intel Xeon).", "Our DFT code, r²SCAN+U single point, 11 runs (spin-polarised): from 35 s (72 atoms, 18 k-points) to 13 min (144 atoms, 9 k-points, cell with vacuum) on 16 vCPUs, summing to 58 min.", "Our DFT code, r²SCAN+U single point with band energies, 3 runs (spin-polarised): from 65 s (72 atoms, 8 k-points, bands at 1 k-point) to 36 min (216 atoms, 4 k-points, bands at 14 k-points, cell with vacuum) on 16 vCPUs (Intel Xeon), summing to 64 min.", "Our DFT code, HSE06 single point with band energies (72 atoms, 4 k-points, bands at 1 k-point, spin-polarised): 46 min on 32 vCPUs (Intel Xeon).", "Our DFT code, HSE06 single point (72 atoms, 4 k-points, spin-polarised, cell with vacuum): 5.4 h on 32 vCPUs (Intel Xeon).", "Our DFT code, HSE06 single point, with its SCF unconverged (144 atoms, 2 k-points, spin-polarised, cell with vacuum): 2.1 h on 32 vCPUs (Intel Xeon).", "Our DFT code, HSE06 single point, out of memory (144 atoms, 2 k-points, spin-polarised, cell with vacuum): 41 s on 16 vCPUs (Intel Xeon).", "Together these used 360 vCPU-hours.", "These runs were for 4 cuts of its faces together."]}}